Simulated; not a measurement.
{"formula": "BiCuOSe", "space_group": "P4/nmm", "property": "the elastic constants, and the bulk, shear and Young's moduli", "method": {"name": "small strains, starting from the crystal as relaxed in revTPSS", "program": "VASP 6.6.1", "run_in": "revTPSS", "as_run": ["VASP strained the relaxed crystal, in revTPSS."], "by_quantity": ["bulk modulus: revTPSS, Hill's mean"], "in_general": "The cell is strained slightly along each independent direction, its atoms are relaxed, and the elastic constants are read from the stresses, in the ground state's own method and magnetic order. The moduli are Hill's means for a dense polycrystal at 0 K. They say how a perfect crystal gives at first, and nothing of when it yields or breaks. Our DFT code, VASP or ABINIT gives the forces and stresses, and our own scripts fit the constants to them. Outside our DFT code they also relax the atoms, and they correct VASP's stress for its cutoff."}, "notes": ["VASP strained the relaxed crystal, in revTPSS."], "structure": {"origin_choice": 2, "cell": {"a": 3.915, "c": 8.857}, "sites": [["Bi", "2c", 0.25, 0.25, 0.3572], ["Cu", "2a", 0.75, 0.25, 0], ["O", "2b", 0.75, 0.25, 0.5], ["Se", "2c", 0.25, 0.25, 0.8254]], "relaxed_in": "revTPSS", "starting_structure": "a calculated one from the Materials Project"}, "values": {"bulk_modulus_in_GPa": 88, "shear_modulus_in_GPa": 36, "Young's_modulus_in_GPa": 96}, "notes_on_the_results": {"notes": ["Elastic constants in GPa (atoms relaxed under strains of about 1%, x along a and y in the plane of a and b): C₁₁ = 153, C₁₂ = 72.6, C₁₃ = 66.7, C₃₃ = 95.9, C₄₄ = 36.7, C₆₆ = 48.8.", "A polycrystal, by Hill's mean: bulk modulus 87.6 GPa, shear modulus 36.3 GPa, Young's modulus 95.8 GPa, Poisson's ratio 0.32."]}, "run_times": {"this_calculation": ["The learned potential PET-OMat, finite-difference Hessian to precondition DFT's relaxation, 5 runs (8 atoms): 9 to 13 s each on 4 vCPUs (AMD EPYC), summing to 54 s.", "VASP, revTPSS relaxation in a fixed cell for the elastic constants, 4 runs (8 atoms, 2,312 k-points, 3 steps): 10 to 29 min each on 32 vCPUs (AMD EPYC), summing to 74 min.", "VASP, revTPSS relaxation in a fixed cell for the elastic constants (8 atoms, 2,312 k-points, 2 steps): 7.3 min on 16 vCPUs (AMD EPYC).", "VASP, revTPSS single point for the elastic constants (8 atoms, 2,312 k-points): 4.1 min on 16 vCPUs (AMD EPYC).", "Together these used 43 vCPU-hours."]}}